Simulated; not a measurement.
{"formula": "CaLaAu2Zn2", "space_group": "P-3m1", "property": "optical response and colour of a metal", "method": {"name": "r²SCAN", "program": "dft", "known_error": "In our tests on 21 metals, its reflectance near 633 nm missed the measured one by 4 percentage points in the median, but by 19 to 28 in copper, TiN and AuAl₂, and in an earlier test by 38 in VN."}, "notes": ["The spectrum is that of independent particles, without local fields or spin–orbit coupling. The free electrons' damping isn't calculated, but taken as 0.1 eV. The transitions between bands are smeared by 0.1 eV, and their lifetimes, which would smooth peaks and dips, are left out.", "A reflectance is a flat surface's at normal incidence, and the colour is that of its mirror reflection in daylight. They and ε are means over polarisations. The film is free-standing and has that mean ε, and the sunlight is AM1.5G. The sphere is far smaller than the wavelength, and a value for a range is a mean over photon energy.", "r²SCAN puts the filled d bands of Au too high, so any transitions from them begin too low, in a true metal by some tenths of an eV. r²SCAN misplaces the f levels of La, so the transitions from or to them are unreliable.", "The lowest plasmon is taken as the first energy at which ε₁ rises through zero with an ε₂ under 2, or under 5 if that zero is sharp. The strongest peak of energy loss can lie far higher."], "structure": {"cell": {"a": 4.547, "c": 7.589}, "sites": [["Ca", "1a", 0, 0, 0], ["La", "1b", 0, 0, 0.5], ["Au", "2d", "1/3", "2/3", 0.2422], ["Zn", "2d", "1/3", "2/3", 0.764]], "relaxed_in": "r²SCAN", "starting_structure": "a calculated one from the Alexandria database"}, "values": {"unscreened_plasma_energy_of_free_electrons_eV": 4.71, "least_unscreened_plasma_energy_over_polarisations_eV": 3.77, "polarisation_of_plasmon_and_onset": "across c", "lowest_plasmon_eV": 3.9, "interband_onset_eV": null, "width_of_clear_window_above_plasmon_eV": 0.0, "reflectance_percent": {"450 nm": 54, "550 nm": 55, "633 nm": 60, "650 nm": 61}, "permittivity_at_633_nm": {"ε1": -7.9, "ε2": 11}, "interband_ε2": {"0.5 eV": 92, "0.75 eV": 46, "1 eV": 33, "1.25 eV": 19, "1.5 eV": 13, "2 eV": 10, "3 eV": 6.6, "5 eV": 7.3}, "plasmonic_quality_−ε1/ε2_at_633_nm": 0.74, "colour_CIELAB": {"L*": 80, "a*": 4, "b*": 1, "C*": 4}, "sunlight_absorbed_by_an_opaque_piece_percent": 33, "daylight_through_a_10_nm_film_percent": 40, "width_of_hyperbolic_range_eV": 0.0, "absorption_of_a_small_sphere_in_water_um2_per_um3": {"400 to 700 nm": 27, "700 to 1350 nm": 6.1}, "mean_interband_ε2_from_800_to_2500_nm": 36}, "ground_state": {"method": "r²SCAN", "program": "dft", "energy_above_hull_meV_per_atom": 18, "magnetic_order": "none"}, "notes_on_the_results": {"notes": ["The free electrons' plasma energy is 4.71 eV (5.1 across c and 3.8 along c). The plasmon is given for light polarised across c, where the crystal conducts best. With the transitions between bands, the lowest plasmon lies at 3.90 eV, where that polarisation's ε₁ rises through zero and ε₂, with the free electrons' part, is 2.5. With such a loss a zero counts only if its width is under a fifth of its energy, and this one's width is 0.70 eV. By axis, the lowest plasmons are: 3.90 eV across c and none under 8 eV (a zero at 2.15 eV is too damped) along c.", "Up to 8 eV, the mean ε₂ of the transitions between bands has a local peak of 7.3 at 5.5 eV. For light polarised across c, the ε₂ of the transitions between bands is already over 1 at 0.3 eV, the lowest energy that is looked at, so no onset is given. It is over 1 at the plasmon, so no clear window, in which it would stay under 1, opens there.", "At 633 nm, by axis, ε is −11 + 12i across c and −1.8 + 8.5i along c. Depending on the polarisation, it reflects 68% across c and 45% along c, a contrast of 24 points by the unrounded values.", "Between 0.5 and 5 eV, a small sphere of it in water absorbs with its most prominent peak at 3.36 eV, where its cross-section for each volume is 94 μm² per μm³ and ε is −3.0 + 3.0i for the polarisation that absorbs most. The sphere's plasmon needs ε₁ near −3.5 and a small ε₂.", "From 7.16 eV to 7.77 eV, ε₁ is negative for one polarisation and positive for another, and that is the widest of several such stretches. But to count as hyperbolic it has to be larger in size than ε₂ in both, and no such range is 0.05 eV wide. Within that stretch it comes nearest at 7.64 eV, where ε is −1.3 + 2.5i across c and 0.15 + 3.2i along c."]}, "run_times": {"this_property": ["r²SCAN single point with independent-particle optics (6 atoms, 450 k-points, 99 bands, k·p interpolation between the k-points): 67 s on 4 vCPUs (AMD EPYC)."]}}